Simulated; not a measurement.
{"formula": "Tb2OS2", "space_group": "P2_1/c", "property": "electric field gradients and quadrupole couplings", "method": {"name": "r²SCAN", "program": "our DFT code", "known_error": "In our tests on 74 crystals, 83 quadrupole couplings of various elements lay typically 10% from the measured ones, and within 25% four times in five, though small ones can be far off."}, "notes": ["The gradients are for atoms at rest. Vzz is the tensor's principal value of largest size. A coupling is the size of eQVzz/h, for the isotope's tabulated quadrupole moment Q (Stone, IAEA, INDC(NDS)-0833, 2021). A site's number counts its element's sites in the structure's order.", "Any hyperfine field from the 4f moments of Tb is left out.", "The remaining notes are on the crystal's structure and ground state.", "Tb is calculated as trivalent, with its 4f electrons held in the core, so their moment and levels are left out. Its PAW file is pslibrary's, regenerated with an added f projector that was set by agreement with VASP.", "Tb's filled 4f level can really lie above the anions' bands, and narrow the gap greatly.", "The gap in r²SCAN is usually too narrow, unless a real 4f level lies inside it."], "caution": "The crystal's structure or ground state is in some doubt; see the notes after the results.", "values": {"sites": {"Tb1": {"Vzz_1e21_V_per_m2": null}, "Tb2": {"Vzz_1e21_V_per_m2": null}, "O": {"Vzz_1e21_V_per_m2": -1.08, "asymmetry": 0.39, "Vzz_axis": "at 53° to its shortest bond (to Tb)", "isotope": "17O", "quadrupole_coupling_size_MHz": 0.67, "highest_NQR_line_MHz": 0.195}, "S1": {"Vzz_1e21_V_per_m2": 1.77, "asymmetry": 0.21, "isotope": "33S", "quadrupole_coupling_size_MHz": 2.97, "highest_NQR_line_MHz": 1.5}, "S2": {"Vzz_1e21_V_per_m2": -2.74, "asymmetry": 0.77, "isotope": "33S", "quadrupole_coupling_size_MHz": 4.6, "highest_NQR_line_MHz": 2.52}}}, "structure": {"cell": {"a": 8.296, "b": 6.925, "c": 6.883, "beta": 99.35}, "sites": [["Tb", "4e", 0.0768, 0.1426, 0.3206], ["Tb", "4e", 0.3616, 0.554, 0.2495], ["O", "4e", 0.1167, 0.0871, 0.6496], ["S", "4e", 0.1796, 0.6355, 0.5737], ["S", "4e", 0.4233, 0.2231, 0.4699]], "relaxed_in": "r²SCAN", "starting_structure": "a calculated one from the Materials Project"}, "ground_state": {"method": "r²SCAN", "program": "our DFT code", "energy_above_hull_meV_per_atom": 6, "magnetic_order_without_4f_moments": "none"}, "notes_on_the_results": {"notes": ["In 10²¹ V/m², Vzz comes out as −25.4 (asymmetry 0.33) at Tb1 and −15.8 (asymmetry 0.37) at Tb2. That isn't given as a value, since the 4f electrons are frozen as a round shell, which leaves out their own gradient.", "By Löwdin's projections, O's p orbital along the axis of Vzz holds 1.67 electrons, and the two across it 1.65 each on average. These counts move charge from anions to cations, so they compare only between sites with like neighbours, and to about 0.03 electron. In our tests an imbalance of under 0.2 electron followed the gradient poorly.", "The remaining notes are on the crystal's structure and ground state.", "Learned potentials relaxed some other structures of this formula and put them higher, and DFT didn't calculate them, so one may still be lower."]}, "run_times": {"this_property": ["Our DFT code, r²SCAN single point with electric field gradients (20 atoms, 112 k-points): 14 s on 16 vCPUs (AMD EPYC).", "Our DFT code, r²SCAN single point (20 atoms, 112 k-points): 15 s on 16 vCPUs (AMD EPYC).", "Together these used 7.7 vCPU-minutes."]}}